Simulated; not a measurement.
{"formula": "Sr(HSeO3)2", "space_group": "P-1", "property": "electronic permittivity and Born charges", "method": {"name": "HSE06 perturbation theory, with the ions held, on the structure from r²SCAN+rVV10", "program": "dft", "known_error": "In our tests of HSE06 on 19 crystals without moments, the electronic permittivity was typically 2% from the measured one, and at worst 35% too low, but no tested crystal was molecular or hydrogen-bonded."}, "notes": ["The indices and the reflectance, at normal incidence, hold well below the gap and above the vibrations, and the polarisability is by Clausius and Mossotti's relation. A single permittivity is a mean over directions, and the single index and the reflectance follow from the mean electronic permittivity. The principal indices are listed lowest first, and the birefringence is their spread.", "Tensors have x along a and y in the plane of a and b, and a Born tensor is that of the atom at its site's listed position, with a row for each direction of the field. An element's sites are numbered in the structure's order.", "The structure's stability wasn't tested in HSE06.", "The remaining notes are on the crystal's structure and ground state.", "The gap in r²SCAN+rVV10 is typically 20 to 30% too narrow, by our tests."], "values": {"electronic_permittivity": 2.86, "refractive_index": 1.69, "principal_refractive_indices": [1.617, 1.709, 1.741], "birefringence": 0.123, "reflectance_below_the_gap": 0.066, "electronic_polarisability_Å3_per_formula_unit": 13.5, "electronic_permittivity_tensor": [[2.92, 0.03, -0.03], [0.03, 2.99, 0.12], [-0.03, 0.12, 2.66]], "born_charges_e": [{"site": "Sr", "mean": 2.67, "tensor": [[2.78, -0.06, -0.02], [-0.1, 2.71, 0.04], [0.01, 0.04, 2.53]]}, {"site": "H1", "mean": 0.69, "tensor": [[0.48, -0.21, -0.14], [-0.35, 0.76, 0.44], [-0.22, 0.33, 0.83]]}, {"site": "H2", "mean": 0.68, "tensor": [[0.39, 0.43, -0.18], [0.37, 1.2, -0.29], [-0.15, -0.2, 0.46]]}, {"site": "Se1", "mean": 2.5, "tensor": [[2.75, 0.17, -0.12], [0.07, 3.05, -0.09], [-0.03, 0.06, 1.69]]}, {"site": "Se2", "mean": 2.49, "tensor": [[2.68, -0.05, 0.21], [-0.01, 2.63, 0.68], [0.17, 0.63, 2.17]]}, {"site": "O1", "mean": -1.57, "tensor": [[-1.12, -0.35, 0.17], [-0.35, -2.53, 0.68], [0.01, 0.06, -1.08]]}, {"site": "O2", "mean": -1.56, "tensor": [[-1.6, 0.41, 0.68], [0.52, -1.76, -0.53], [0.3, -0.17, -1.32]]}, {"site": "O3", "mean": -1.36, "tensor": [[-1.34, -0.43, -0.2], [-0.3, -1.49, -0.36], [-0.5, -0.54, -1.26]]}, {"site": "O4", "mean": -1.62, "tensor": [[-1.62, 0.52, -0.37], [0.32, -2.03, 0.28], [-0.01, -0.01, -1.23]]}, {"site": "O5", "mean": -1.49, "tensor": [[-1.43, 0, 0.62], [0.31, -1.24, -0.78], [0.61, -0.25, -1.78]]}, {"site": "O6", "mean": -1.42, "tensor": [[-1.97, -0.42, -0.65], [-0.49, -1.3, -0.06], [-0.18, 0.06, -1.0]]}]}, "structure": {"cell": {"a": 5.866, "b": 7.249, "c": 7.609, "alpha": 96.45, "beta": 104.37, "gamma": 106.39}, "sites": [["Sr", "2i", 0.166, 0.2817, 0.4469], ["H", "2i", 0.2461, 0.0359, 0.9465], ["H", "2i", 0.4385, 0.0454, 0.6909], ["Se", "2i", 0.1494, 0.7583, 0.2256], ["Se", "2i", 0.4272, 0.7013, 0.8617], ["O", "2i", 0.0516, 0.5579, 0.311], ["O", "2i", 0.0624, 0.9169, 0.3476], ["O", "2i", 0.2591, 0.1329, 0.0545], ["O", "2i", 0.2811, 0.8588, 0.7821], ["O", "2i", 0.4726, 0.5853, 0.6798], ["O", "2i", 0.4794, 0.8291, 0.3431]], "relaxed_in": "r²SCAN+rVV10", "starting_structure": "a calculated one from the Materials Project"}, "ground_state": {"method": "r²SCAN+rVV10", "program": "dft", "energy_above_hull_meV_per_atom": 0, "magnetic_order": "none"}, "notes_on_the_results": {"notes": ["Light that passes straight through the layers has indices of 1.706 and 1.731, which differ by 0.025."]}, "run_times": {"this_property": ["HSE06 single point (22 atoms, 12 k-points): 13 s on 16 vCPUs (AMD EPYC).", "HSE06 DFPT permittivity and Born charges with their ground state (22 atoms, 12 k-points, further k-points of its own for the field's response): 97 s on 16 vCPUs (AMD EPYC).", "Together these used 29 vCPU-minutes."]}}